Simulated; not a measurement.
{"material": "amorphous Pr₀.₇Ta₀.₃O₁.₈ on GaN", "family": "amorphous insulators on GaN and silicon carbide", "design": {"channel": "GaN", "host": "Pr", "guest": "Ta", "share": 0.3, "nitrogen": 0}, "what": "one periodic stack of amorphous Pr₀.₇Ta₀.₃O₁.₈ and GaN(0001), with two interfaces", "formula": "Ga120Pr25Ta11H18N120O74", "method": "Quenched from the melt with the learned potential PET-MAD, and partly relaxed in r²SCAN (our DFT code) with the channel's inner planes held. The barriers use this stack's line-up, HSE06 edges for the channel, and dielectric-dependent PBE0 edges for the vibrating glass. The channel is two mirrored halves, whose backs are capped with hydrogen and face each other across a gap.", "check_against_measurements": {"summary": "Barriers for holes were compared with 18 photoemission values from three groups, mostly of simple oxides on GaN. A change of insulator within one group's values was 0.63 eV off, against 1.03 eV for predicting no change, but among the metal oxides alone it was hardly better than predicting no change. Barriers for electrons failed the same check (1.6 eV off, no better than no change), and oxynitrides, the interface's own dipole and the other properties are unchecked.", "properties": {"barrier for holes": {"bar": "missed, with an error in a change of 0.63 eV, where 0.5 was allowed and predicting no change gives 1.03", "least_change_taken_as_resolved": "0.65 eV"}}, "failed": {"barrier for electrons": "an error in a change of 1.63 eV, against a bar of 0.50 and 1.60 for predicting no change"}}, "known_limit": "Against 12 measured cases on GaN and SiC, ten of this method's conduction edges were within about 0.8 eV, as often high as low. MgO's was about 3 eV too low, and that of an oxide of Al and Ti 1.5 eV too high. So a change in the barrier for electrons between insulators was no better than predicting none. Where our DFT code holds a lanthanide's 4f shell in the core, it uses pslibrary's PAW files with an added f projector. That projector was set by agreement with VASP, so a repeat in VASP isn't wholly independent.", "caveats": ["The learned potential treated Pr as La. DFT has Pr with its 4f shell in the core, so the edges leave out any 4f levels.", "By our own rule, a cell is partly crystallised if its cations' strongest Bragg peak is over half a perfect crystal's. Glassy ones have 0.15 to 0.4 of it, and some lie between.", "The hybrid's gaps of these glasses can miss those of real films by about 2 eV either way. Silica's is 9.9 eV against a measured 8.9 (Afanas'ev and Stesmans, 2000), and MgO's barriers on GaN are 2.3 eV for holes and 0.1 for electrons, against a measured 1.2 and 2.8 (Supardan and colleagues, 2019)."], "quench_ps": 13.8, "partly_crystallised": false, "strongest_bragg_peak_of_the_cations": 0.297, "barriers_ev": {"electrons": 1.924, "holes": 0.367}, "r2scan_gap_at_one_k_point_ev": 1.99, "largest_force_left_ev_angstrom": 0.17, "structure_from_learned_potential": {"lattice_angstrom": [[9.567, 5.524, 0.0], [-9.567, 5.524, 0.0], [0.0, 0.0, 46.708]], "sites_fractional": [["Ga", 0.9987, 0.495, 0.6011], ["Ga", 0.1685, 0.8328, 0.5995], ["Ga", 0.002, 0.9987, 0.5897], ["Ga", 0.1627, 0.3281, 0.6015], ["Ga", 0.3334, 0.6651, 0.5935], ["Ga", 0.3322, 0.1546, 0.6026], ["Ga", 0.5017, 0.5007, 0.6006], ["Ga", 0.665, 0.8296, 0.5998], ["Ga", 0.4987, 0.9971, 0.5998], ["Ga", 0.6644, 0.3326, 0.6039], ["Ga", 0.83, 0.6707, 0.6035], ["Ga", 0.8339, 0.1666, 0.6015], ["N", 0.1648, 0.6631, 0.5868], ["N", 0.3323, 0.9953, 0.5854], ["N", 0.171, 0.1665, 0.5867], ["N", 0.3303, 0.4953, 0.5874], ["N", 0.5009, 0.8301, 0.5856], ["N", 0.4955, 0.3289, 0.5886], ["N", 0.6662, 0.6651, 0.5861], ["N", 0.8326, 0.9984, 0.5864], ["N", 0.6682, 0.168, 0.5876], ["N", 0.8331, 0.5026, 0.5893], ["N", 0.9986, 0.8291, 0.5861], ["N", 0.9996, 0.3303, 0.5864], ["Ga", 0.1648, 0.6657, 0.5443], ["Ga", 0.3335, 0.0002, 0.5445], ["Ga", 0.1708, 0.1698, 0.5441], ["Ga", 0.3334, 0.498, 0.5446], ["Ga", 0.5013, 0.8346, 0.5438], ["Ga", 0.5001, 0.3323, 0.5462], ["Ga", 0.6671, 0.6662, 0.545], ["Ga", 0.8306, 0.0004, 0.5438], ["Ga", 0.6672, 0.1681, 0.5458], ["Ga", 0.8323, 0.4998, 0.5465], ["Ga", 0.9991, 0.8293, 0.5438], ["Ga", 0.9997, 0.3329, 0.5451], ["N", 0.0, 0.5, 0.5314], ["N", 0.1667, 0.8333, 0.5314], ["N", 0.0, 0.0, 0.5314], ["N", 0.1667, 0.3333, 0.5314], ["N", 0.3333, 0.6667, 0.5314], ["N", 0.3333, 0.1667, 0.5314], ["N", 0.5, 0.5, 0.5314], ["N", 0.6667, 0.8333, 0.5314], ["N", 0.5, 0.0, 0.5314], ["N", 0.6667, 0.3333, 0.5314], ["N", 0.8333, 0.6667, 0.5314], ["N", 0.8333, 0.1667, 0.5314], ["Ga", 0.0, 0.5, 0.4895], ["Ga", 0.1667, 0.8333, 0.4895], ["Ga", 0.0, 0.0, 0.4895], ["Ga", 0.1667, 0.3333, 0.4895], ["Ga", 0.3333, 0.6667, 0.4895], ["Ga", 0.3333, 0.1667, 0.4895], ["Ga", 0.5, 0.5, 0.4895], ["Ga", 0.6667, 0.8333, 0.4895], ["Ga", 0.5, 0.0, 0.4895], ["Ga", 0.6667, 0.3333, 0.4895], ["Ga", 0.8333, 0.6667, 0.4895], ["Ga", 0.8333, 0.1667, 0.4895], ["N", 0.1667, 0.6667, 0.4758], ["N", 0.3333, 1.0, 0.4758], ["N", 0.1667, 0.1667, 0.4758], ["N", 0.3333, 0.5, 0.4758], ["N", 0.5, 0.8333, 0.4758], ["N", 0.5, 0.3333, 0.4758], ["N", 0.6667, 0.6667, 0.4758], ["N", 0.8333, 1.0, 0.4758], ["N", 0.6667, 0.1667, 0.4758], ["N", 0.8333, 0.5, 0.4758], ["N", 0.0, 0.8333, 0.4758], ["N", 1.0, 0.3333, 0.4758], ["Ga", 0.1667, 0.6667, 0.4339], ["Ga", 0.3333, 1.0, 0.4339], ["Ga", 0.1667, 0.1667, 0.4339], ["Ga", 0.3333, 0.5, 0.4339], ["Ga", 0.5, 0.8333, 0.4339], ["Ga", 0.5, 0.3333, 0.4339], ["Ga", 0.6667, 0.6667, 0.4339], ["Ga", 0.8333, 1.0, 0.4339], ["Ga", 0.6667, 0.1667, 0.4339], ["Ga", 0.8333, 0.5, 0.4339], ["Ga", 0.0, 0.8333, 0.4339], ["Ga", 1.0, 0.3333, 0.4339], ["N", 0.0, 0.5, 0.4202], ["N", 0.1667, 0.8333, 0.4202], ["N", 0.0, 0.0, 0.4202], ["N", 0.1667, 0.3333, 0.4202], ["N", 0.3333, 0.6667, 0.4202], ["N", 0.3333, 0.1667, 0.4202], ["N", 0.5, 0.5, 0.4202], ["N", 0.6667, 0.8333, 0.4202], ["N", 0.5, 0.0, 0.4202], ["N", 0.6667, 0.3333, 0.4202], ["N", 0.8333, 0.6667, 0.4202], ["N", 0.8333, 0.1667, 0.4202], ["Ga", 0.0, 0.5, 0.3783], ["Ga", 0.1667, 0.8333, 0.3783], ["Ga", 0.0, 0.0, 0.3783], ["Ga", 0.1667, 0.3333, 0.3783], ["Ga", 0.3333, 0.6667, 0.3783], ["Ga", 0.3333, 0.1667, 0.3783], ["Ga", 0.5, 0.5, 0.3783], ["Ga", 0.6667, 0.8333, 0.3783], ["Ga", 0.5, 0.0, 0.3783], ["Ga", 0.6667, 0.3333, 0.3783], ["Ga", 0.8333, 0.6667, 0.3783], ["Ga", 0.8333, 0.1667, 0.3783], ["N", 0.1667, 0.6667, 0.3646], ["N", 0.3333, 1.0, 0.3646], ["N", 0.1667, 0.1667, 0.3646], ["N", 0.3333, 0.5, 0.3646], ["N", 0.5, 0.8333, 0.3646], ["N", 0.5, 0.3333, 0.3646], ["N", 0.6667, 0.6667, 0.3646], ["N", 0.8333, 1.0, 0.3646], ["N", 0.6667, 0.1667, 0.3646], ["N", 0.8333, 0.5, 0.3646], ["N", 0.0, 0.8333, 0.3646], ["N", 1.0, 0.3333, 0.3646], ["H", 0.3333, 1.0, 0.3427], ["H", 0.1667, 0.1667, 0.3427], ["H", 0.3333, 0.5, 0.3427], ["H", 0.5, 0.8333, 0.3427], ["H", 0.6667, 0.6667, 0.3427], ["H", 0.6667, 0.1667, 0.3427], ["H", 0.8333, 0.5, 0.3427], ["H", 0.0, 0.8333, 0.3427], ["H", 1.0, 0.3333, 0.3427], ["Ga", 0.9969, 0.5011, 0.9988], ["Ga", 0.1658, 0.8319, 0.999], ["Ga", 0.005, 0.9985, 0.9985], ["Ga", 0.1648, 0.3297, 0.0103], ["Ga", 0.3275, 0.6587, 0.9994], ["Ga", 0.3375, 0.1828, 0.9994], ["Ga", 0.4999, 0.4989, 0.0118], ["Ga", 0.659, 0.8319, 0.9996], ["Ga", 0.4948, 0.9975, 0.9974], ["Ga", 0.6687, 0.3399, 0.9989], ["Ga", 0.8326, 0.6684, 0.9971], ["Ga", 0.8357, 0.1625, 0.9977], ["N", 0.1654, 0.6645, 0.0134], ["N", 0.332, 0.007, 0.0117], ["N", 0.1654, 0.1639, 0.0154], ["N", 0.3317, 0.4977, 0.0165], ["N", 0.4918, 0.8304, 0.0133], ["N", 0.5044, 0.3344, 0.0163], ["N", 0.6666, 0.6686, 0.014], ["N", 0.8333, 0.9958, 0.0125], ["N", 0.6674, 0.167, 0.0111], ["N", 0.8335, 0.5038, 0.0133], ["N", 0.9985, 0.8304, 0.0131], ["N", 0.9984, 0.3332, 0.0136], ["Ga", 0.1662, 0.6667, 0.0551], ["Ga", 0.3333, 0.0001, 0.0544], ["Ga", 0.1663, 0.163, 0.0571], ["Ga", 0.3328, 0.502, 0.0587], ["Ga", 0.499, 0.8337, 0.0551], ["Ga", 0.5007, 0.33, 0.0576], ["Ga", 0.6713, 0.6709, 0.0566], ["Ga", 0.8341, 0.0, 0.0547], ["Ga", 0.6664, 0.1662, 0.0541], ["Ga", 0.8332, 0.501, 0.055], ["Ga", 0.0, 0.8326, 0.0549], ["Ga", 0.9963, 0.3333, 0.0564], ["N", 0.0, 0.5, 0.0693], ["N", 0.1667, 0.8333, 0.0693], ["N", 0.0, 0.0, 0.0693], ["N", 0.1667, 0.3333, 0.0693], ["N", 0.3333, 0.6667, 0.0693], ["N", 0.3333, 0.1667, 0.0693], ["N", 0.5, 0.5, 0.0693], ["N", 0.6667, 0.8333, 0.0693], ["N", 0.5, 0.0, 0.0693], ["N", 0.6667, 0.3333, 0.0693], ["N", 0.8333, 0.6667, 0.0693], ["N", 0.8333, 0.1667, 0.0693], ["Ga", 0.0, 0.5, 0.1112], ["Ga", 0.1667, 0.8333, 0.1112], ["Ga", 0.0, 0.0, 0.1112], ["Ga", 0.1667, 0.3333, 0.1112], ["Ga", 0.3333, 0.6667, 0.1112], ["Ga", 0.3333, 0.1667, 0.1112], ["Ga", 0.5, 0.5, 0.1112], ["Ga", 0.6667, 0.8333, 0.1112], ["Ga", 0.5, 0.0, 0.1112], ["Ga", 0.6667, 0.3333, 0.1112], ["Ga", 0.8333, 0.6667, 0.1112], ["Ga", 0.8333, 0.1667, 0.1112], ["N", 0.1667, 0.6667, 0.1249], ["N", 0.3333, 1.0, 0.1249], ["N", 0.1667, 0.1667, 0.1249], ["N", 0.3333, 0.5, 0.1249], ["N", 0.5, 0.8333, 0.1249], ["N", 0.5, 0.3333, 0.1249], ["N", 0.6667, 0.6667, 0.1249], ["N", 0.8333, 1.0, 0.1249], ["N", 0.6667, 0.1667, 0.1249], ["N", 0.8333, 0.5, 0.1249], ["N", 0.0, 0.8333, 0.1249], ["N", 1.0, 0.3333, 0.1249], ["Ga", 0.1667, 0.6667, 0.1668], ["Ga", 0.3333, 1.0, 0.1668], ["Ga", 0.1667, 0.1667, 0.1668], ["Ga", 0.3333, 0.5, 0.1668], ["Ga", 0.5, 0.8333, 0.1668], ["Ga", 0.5, 0.3333, 0.1668], ["Ga", 0.6667, 0.6667, 0.1668], ["Ga", 0.8333, 1.0, 0.1668], ["Ga", 0.6667, 0.1667, 0.1668], ["Ga", 0.8333, 0.5, 0.1668], ["Ga", 0.0, 0.8333, 0.1668], ["Ga", 1.0, 0.3333, 0.1668], ["N", 0.0, 0.5, 0.1805], ["N", 0.1667, 0.8333, 0.1805], ["N", 0.0, 0.0, 0.1805], ["N", 0.1667, 0.3333, 0.1805], ["N", 0.3333, 0.6667, 0.1805], ["N", 0.3333, 0.1667, 0.1805], ["N", 0.5, 0.5, 0.1805], ["N", 0.6667, 0.8333, 0.1805], ["N", 0.5, 0.0, 0.1805], ["N", 0.6667, 0.3333, 0.1805], ["N", 0.8333, 0.6667, 0.1805], ["N", 0.8333, 0.1667, 0.1805], ["Ga", 0.0, 0.5, 0.2224], ["Ga", 0.1667, 0.8333, 0.2224], ["Ga", 0.0, 0.0, 0.2224], ["Ga", 0.1667, 0.3333, 0.2224], ["Ga", 0.3333, 0.6667, 0.2224], ["Ga", 0.3333, 0.1667, 0.2224], ["Ga", 0.5, 0.5, 0.2224], ["Ga", 0.6667, 0.8333, 0.2224], ["Ga", 0.5, 0.0, 0.2224], ["Ga", 0.6667, 0.3333, 0.2224], ["Ga", 0.8333, 0.6667, 0.2224], ["Ga", 0.8333, 0.1667, 0.2224], ["N", 0.1667, 0.6667, 0.2361], ["N", 0.3333, 1.0, 0.2361], ["N", 0.1667, 0.1667, 0.2361], ["N", 0.3333, 0.5, 0.2361], ["N", 0.5, 0.8333, 0.2361], ["N", 0.5, 0.3333, 0.2361], ["N", 0.6667, 0.6667, 0.2361], ["N", 0.8333, 1.0, 0.2361], ["N", 0.6667, 0.1667, 0.2361], ["N", 0.8333, 0.5, 0.2361], ["N", 0.0, 0.8333, 0.2361], ["N", 1.0, 0.3333, 0.2361], ["H", 0.3333, 1.0, 0.258], ["H", 0.1667, 0.1667, 0.258], ["H", 0.3333, 0.5, 0.258], ["H", 0.5, 0.8333, 0.258], ["H", 0.6667, 0.6667, 0.258], ["H", 0.6667, 0.1667, 0.258], ["H", 0.8333, 0.5, 0.258], ["H", 0.0, 0.8333, 0.258], ["H", 1.0, 0.3333, 0.258], ["O", 0.3768, 0.7738, 0.7503], ["Ta", 0.8535, 0.6147, 0.8106], ["O", 0.7536, 0.8516, 0.692], ["Pr", 0.6262, 0.12, 0.6687], ["O", 0.09, 0.4651, 0.7516], ["Pr", 0.3432, 0.5799, 0.7254], ["O", 0.6444, 0.2597, 0.7576], ["O", 0.0051, 0.8315, 0.8027], ["O", 0.7213, 0.6795, 0.8218], ["O", 0.9735, 0.579, 0.7861], ["O", 0.6462, 0.5485, 0.6884], ["O", 0.2354, 0.9042, 0.767], ["Ta", 0.6336, 0.6937, 0.7846], ["O", 0.7725, 0.6365, 0.7707], ["O", 0.3137, 0.1145, 0.641], ["O", 0.59, 0.7088, 0.9088], ["Ta", 0.8503, 0.1551, 0.8747], ["Ta", 0.2108, 0.9217, 0.6719], ["O", 0.8599, 0.1645, 0.9588], ["O", 0.485, 0.5071, 0.7753], ["O", 0.677, 0.0259, 0.7211], ["O", 0.5097, 0.5301, 0.6394], ["O", 0.8123, 0.6739, 0.9579], ["O", 0.4654, 0.6698, 0.6836], ["O", 0.3081, 0.4171, 0.8555], ["Ta", 0.046, 0.4394, 0.7901], ["O", 0.4545, 0.293, 0.8513], ["O", 0.2309, 0.1435, 0.8923], ["Pr", 0.9378, 0.101, 0.8043], ["O", 0.8594, 0.2831, 0.7906], ["O", 0.4874, 0.1365, 0.9062], ["O", 0.1438, 0.8172, 0.6378], ["O", 0.0091, 0.476, 0.64], ["O", 0.6627, 0.0023, 0.8901], ["Pr", 0.8625, 0.5443, 0.6717], ["O", 0.1698, 0.8214, 0.9598], ["O", 0.806, 0.2931, 0.892], ["O", 0.4847, 0.9896, 0.9577], ["Ta", 0.6206, 0.6851, 0.6672], ["O", 0.6795, 0.8377, 0.6387], ["Pr", 0.3603, 0.7957, 0.7982], ["Ta", 0.0269, 0.3419, 0.6662], ["O", 0.6151, 0.729, 0.742], ["O", 0.9707, 0.2889, 0.8472], ["O", 0.1457, 0.094, 0.8275], ["O", 0.8564, 0.3261, 0.6839], ["Ta", 0.3631, 0.3291, 0.8839], ["O", 0.5571, 0.4251, 0.8989], ["Pr", 0.1834, 0.5329, 0.8639], ["Ta", 0.6151, 0.2042, 0.7986], ["Pr", 0.0706, 0.9187, 0.867], ["O", 0.3701, 0.9512, 0.6908], ["O", 0.27, 0.9251, 0.8287], ["Ta", 0.1898, 0.9863, 0.7989], ["O", 0.631, 0.8086, 0.9611], ["O", 0.9181, 0.8125, 0.9017], ["O", 0.4296, 0.1705, 0.7969], ["Pr", 0.4404, 0.7718, 0.9307], ["O", 0.3581, 0.3631, 0.7167], ["O", 0.9144, 0.1183, 0.7491], ["O", 0.0415, 0.0083, 0.9601], ["O", 0.4886, 0.974, 0.6372], ["Pr", 0.6219, 0.7792, 0.8621], ["O", 0.9115, 0.6119, 0.848], ["O", 0.8336, 0.9995, 0.8497], ["O", 0.1306, 0.328, 0.7957], ["O", 0.5402, 0.2374, 0.7022], ["Pr", 0.6048, 0.4369, 0.7358], ["O", 0.6372, 0.1703, 0.8387], ["Pr", 0.0095, 0.671, 0.9288], ["O", 0.9671, 0.1602, 0.9032], ["O", 0.8445, 0.516, 0.7226], ["Pr", 0.438, 0.9946, 0.8691], ["Pr", 0.5604, 0.5138, 0.9421], ["O", 0.1474, 0.3051, 0.6404], ["Pr", 0.842, 0.92, 0.9336], ["O", 0.6532, 0.332, 0.6431], ["Pr", 0.6915, 0.382, 0.8643], ["Pr", 0.282, 0.0476, 0.9362], ["Pr", 0.1314, 0.1612, 0.7277], ["Pr", 0.3404, 0.3293, 0.8103], ["O", 0.7089, 0.4192, 0.8114], ["O", 0.074, 0.77, 0.6933], ["O", 0.18, 0.581, 0.8151], ["Ta", 0.7727, 0.923, 0.7348], ["O", 0.7622, 0.8963, 0.778], ["O", 0.2097, 0.8728, 0.8965], ["O", 0.8252, 0.7027, 0.6421], ["O", 0.1254, 0.5479, 0.9089], ["O", 0.9885, 0.4843, 0.96], ["O", 0.8513, 0.1548, 0.6404], ["Pr", 0.4598, 0.013, 0.7376], ["Pr", 0.8492, 0.2872, 0.733], ["O", 0.6523, 0.3617, 0.9604], ["O", 0.9849, 0.1763, 0.6902], ["Pr", 0.9962, 0.73, 0.7432], ["O", 0.1817, 0.1217, 0.7736], ["O", 0.5633, 0.0231, 0.7869], ["Pr", 0.9211, 0.9938, 0.6598], ["O", 0.152, 0.4655, 0.6917], ["O", 0.4014, 0.76, 0.867], ["O", 0.5215, 0.7276, 0.8107], ["O", 0.3221, 0.4217, 0.9142], ["Pr", 0.6797, 0.1957, 0.9358], ["O", 0.3146, 0.5961, 0.9622], ["Pr", 0.4289, 0.3154, 0.6704], ["O", 0.1513, 0.0464, 0.6852], ["O", 0.3516, 0.2543, 0.9632], ["O", 0.9371, 0.9067, 0.7315], ["Pr", 0.1033, 0.3761, 0.9386]]}, "structure_after_r2scan": {"lattice_angstrom": [[9.567, 5.524, 0.0], [-9.567, 5.524, 0.0], [0.0, 0.0, 46.708]], "sites_fractional": [["Ga", 0.9995, 0.4965, 0.6028], ["Ga", 0.17, 0.8349, 0.6002], ["Ga", 0.0031, 0.0001, 0.5902], ["Ga", 0.1631, 0.3306, 0.6024], ["Ga", 0.3342, 0.667, 0.5946], ["Ga", 0.334, 0.1575, 0.6035], ["Ga", 0.5029, 0.5024, 0.6015], ["Ga", 0.6649, 0.8298, 0.6003], ["Ga", 0.5, 0.9991, 0.6013], ["Ga", 0.6655, 0.3345, 0.6048], ["Ga", 0.8317, 0.6721, 0.6043], ["Ga", 0.8338, 0.1684, 0.6024], ["N", 0.1652, 0.6643, 0.5873], ["N", 0.3339, 0.9976, 0.5859], ["N", 0.1715, 0.1687, 0.5872], ["N", 0.3315, 0.4971, 0.5877], ["N", 0.5014, 0.8319, 0.586], ["N", 0.4972, 0.3312, 0.5888], ["N", 0.6675, 0.6661, 0.5864], ["N", 0.8333, 0.9999, 0.5868], ["N", 0.6689, 0.1699, 0.5879], ["N", 0.8345, 0.5039, 0.5897], ["N", 1.0, 0.8306, 0.5863], ["N", 1.0, 0.3325, 0.587], ["Ga", 0.1647, 0.6656, 0.5449], ["Ga", 0.334, 0.0005, 0.5452], ["Ga", 0.1712, 0.1704, 0.5447], ["Ga", 0.3335, 0.4983, 0.5451], ["Ga", 0.5012, 0.8348, 0.5444], ["Ga", 0.5004, 0.3327, 0.5466], ["Ga", 0.6673, 0.6661, 0.5454], ["Ga", 0.8307, 0.0007, 0.5444], ["Ga", 0.6672, 0.1684, 0.5463], ["Ga", 0.8325, 0.4999, 0.5471], ["Ga", 0.9991, 0.8293, 0.5443], ["Ga", 0.9996, 0.3333, 0.5458], ["N", 0.0, 0.5, 0.5314], ["N", 0.1667, 0.8333, 0.5314], ["N", 0.0, 0.0, 0.5314], ["N", 0.1667, 0.3333, 0.5314], ["N", 0.3333, 0.6667, 0.5314], ["N", 0.3333, 0.1667, 0.5314], ["N", 0.5, 0.5, 0.5314], ["N", 0.6667, 0.8333, 0.5314], ["N", 0.5, 0.0, 0.5314], ["N", 0.6667, 0.3333, 0.5314], ["N", 0.8333, 0.6667, 0.5314], ["N", 0.8333, 0.1667, 0.5314], ["Ga", 0.0, 0.5, 0.4895], ["Ga", 0.1667, 0.8333, 0.4895], ["Ga", 0.0, 0.0, 0.4895], ["Ga", 0.1667, 0.3333, 0.4895], ["Ga", 0.3333, 0.6667, 0.4895], ["Ga", 0.3333, 0.1667, 0.4895], ["Ga", 0.5, 0.5, 0.4895], ["Ga", 0.6667, 0.8333, 0.4895], ["Ga", 0.5, 0.0, 0.4895], ["Ga", 0.6667, 0.3333, 0.4895], ["Ga", 0.8333, 0.6667, 0.4895], ["Ga", 0.8333, 0.1667, 0.4895], ["N", 0.1667, 0.6667, 0.4758], ["N", 0.3333, 1.0, 0.4758], ["N", 0.1667, 0.1667, 0.4758], ["N", 0.3333, 0.5, 0.4758], ["N", 0.5, 0.8333, 0.4758], ["N", 0.5, 0.3333, 0.4758], ["N", 0.6667, 0.6667, 0.4758], ["N", 0.8333, 1.0, 0.4758], ["N", 0.6667, 0.1667, 0.4758], ["N", 0.8333, 0.5, 0.4758], ["N", 0.0, 0.8333, 0.4758], ["N", 1.0, 0.3333, 0.4758], ["Ga", 0.1667, 0.6667, 0.4339], ["Ga", 0.3333, 1.0, 0.4339], ["Ga", 0.1667, 0.1667, 0.4339], ["Ga", 0.3333, 0.5, 0.4339], ["Ga", 0.5, 0.8333, 0.4339], ["Ga", 0.5, 0.3333, 0.4339], ["Ga", 0.6667, 0.6667, 0.4339], ["Ga", 0.8333, 1.0, 0.4339], ["Ga", 0.6667, 0.1667, 0.4339], ["Ga", 0.8333, 0.5, 0.4339], ["Ga", 0.0, 0.8333, 0.4339], ["Ga", 1.0, 0.3333, 0.4339], ["N", 0.0, 0.5, 0.4202], ["N", 0.1667, 0.8333, 0.4202], ["N", 0.0, 0.0, 0.4202], ["N", 0.1667, 0.3333, 0.4202], ["N", 0.3333, 0.6667, 0.4202], ["N", 0.3333, 0.1667, 0.4202], ["N", 0.5, 0.5, 0.4202], ["N", 0.6667, 0.8333, 0.4202], ["N", 0.5, 0.0, 0.4202], ["N", 0.6667, 0.3333, 0.4202], ["N", 0.8333, 0.6667, 0.4202], ["N", 0.8333, 0.1667, 0.4202], ["Ga", 0.0, 0.5, 0.3783], ["Ga", 0.1667, 0.8333, 0.3783], ["Ga", 0.0, 0.0, 0.3783], ["Ga", 0.1667, 0.3333, 0.3783], ["Ga", 0.3333, 0.6667, 0.3783], ["Ga", 0.3333, 0.1667, 0.3783], ["Ga", 0.5, 0.5, 0.3783], ["Ga", 0.6667, 0.8333, 0.3783], ["Ga", 0.5, 0.0, 0.3783], ["Ga", 0.6667, 0.3333, 0.3783], ["Ga", 0.8333, 0.6667, 0.3783], ["Ga", 0.8333, 0.1667, 0.3783], ["N", 0.1667, 0.6667, 0.3646], ["N", 0.3333, 1.0, 0.3646], ["N", 0.1667, 0.1667, 0.3646], ["N", 0.3333, 0.5, 0.3646], ["N", 0.5, 0.8333, 0.3646], ["N", 0.5, 0.3333, 0.3646], ["N", 0.6667, 0.6667, 0.3646], ["N", 0.8333, 1.0, 0.3646], ["N", 0.6667, 0.1667, 0.3646], ["N", 0.8333, 0.5, 0.3646], ["N", 0.0, 0.8333, 0.3646], ["N", 1.0, 0.3333, 0.3646], ["H", 0.3333, 1.0, 0.3427], ["H", 0.1667, 0.1667, 0.3427], ["H", 0.3333, 0.5, 0.3427], ["H", 0.5, 0.8333, 0.3427], ["H", 0.6667, 0.6667, 0.3427], ["H", 0.6667, 0.1667, 0.3427], ["H", 0.8333, 0.5, 0.3427], ["H", 0.0, 0.8333, 0.3427], ["H", 1.0, 0.3333, 0.3427], ["Ga", 0.9989, 0.5055, 0.9989], ["Ga", 0.1687, 0.8371, 0.9982], ["Ga", 0.0006, 0.0006, 0.9979], ["Ga", 0.1672, 0.3285, 0.0075], ["Ga", 0.3302, 0.6629, 0.9978], ["Ga", 0.3356, 0.1802, 0.9993], ["Ga", 0.4975, 0.4955, 0.0095], ["Ga", 0.6611, 0.8339, 0.9984], ["Ga", 0.4988, 0.9997, 0.9973], ["Ga", 0.6676, 0.3432, 0.9991], ["Ga", 0.8349, 0.6683, 0.9971], ["Ga", 0.8346, 0.1669, 0.9966], ["N", 0.1688, 0.6696, 0.013], ["N", 0.3352, 0.0079, 0.0119], ["N", 0.1633, 0.1622, 0.0156], ["N", 0.3316, 0.4993, 0.0153], ["N", 0.4947, 0.8315, 0.013], ["N", 0.5016, 0.333, 0.0166], ["N", 0.6654, 0.6669, 0.013], ["N", 0.8314, 0.9994, 0.0123], ["N", 0.6683, 0.1706, 0.0114], ["N", 0.8346, 0.505, 0.0139], ["N", 0.9995, 0.8338, 0.0127], ["N", 0.0013, 0.3354, 0.0127], ["Ga", 0.167, 0.6677, 0.0546], ["Ga", 0.3339, 0.0006, 0.0541], ["Ga", 0.1659, 0.1635, 0.0567], ["Ga", 0.3325, 0.5018, 0.0575], ["Ga", 0.4993, 0.8337, 0.0546], ["Ga", 0.5004, 0.3306, 0.0573], ["Ga", 0.6702, 0.6699, 0.0557], ["Ga", 0.8336, 0.0005, 0.0542], ["Ga", 0.6665, 0.1667, 0.0538], ["Ga", 0.8333, 0.5011, 0.055], ["Ga", 0.0003, 0.8333, 0.0544], ["Ga", 0.9973, 0.3334, 0.0555], ["N", 0.0, 0.5, 0.0693], ["N", 0.1667, 0.8333, 0.0693], ["N", 0.0, 0.0, 0.0693], ["N", 0.1667, 0.3333, 0.0693], ["N", 0.3333, 0.6667, 0.0693], ["N", 0.3333, 0.1667, 0.0693], ["N", 0.5, 0.5, 0.0693], ["N", 0.6667, 0.8333, 0.0693], ["N", 0.5, 0.0, 0.0693], ["N", 0.6667, 0.3333, 0.0693], ["N", 0.8333, 0.6667, 0.0693], ["N", 0.8333, 0.1667, 0.0693], ["Ga", 0.0, 0.5, 0.1112], ["Ga", 0.1667, 0.8333, 0.1112], ["Ga", 0.0, 0.0, 0.1112], ["Ga", 0.1667, 0.3333, 0.1112], ["Ga", 0.3333, 0.6667, 0.1112], ["Ga", 0.3333, 0.1667, 0.1112], ["Ga", 0.5, 0.5, 0.1112], ["Ga", 0.6667, 0.8333, 0.1112], ["Ga", 0.5, 0.0, 0.1112], ["Ga", 0.6667, 0.3333, 0.1112], ["Ga", 0.8333, 0.6667, 0.1112], ["Ga", 0.8333, 0.1667, 0.1112], ["N", 0.1667, 0.6667, 0.1249], ["N", 0.3333, 1.0, 0.1249], ["N", 0.1667, 0.1667, 0.1249], ["N", 0.3333, 0.5, 0.1249], ["N", 0.5, 0.8333, 0.1249], ["N", 0.5, 0.3333, 0.1249], ["N", 0.6667, 0.6667, 0.1249], ["N", 0.8333, 1.0, 0.1249], ["N", 0.6667, 0.1667, 0.1249], ["N", 0.8333, 0.5, 0.1249], ["N", 0.0, 0.8333, 0.1249], ["N", 1.0, 0.3333, 0.1249], ["Ga", 0.1667, 0.6667, 0.1668], ["Ga", 0.3333, 1.0, 0.1668], ["Ga", 0.1667, 0.1667, 0.1668], ["Ga", 0.3333, 0.5, 0.1668], ["Ga", 0.5, 0.8333, 0.1668], ["Ga", 0.5, 0.3333, 0.1668], ["Ga", 0.6667, 0.6667, 0.1668], ["Ga", 0.8333, 1.0, 0.1668], ["Ga", 0.6667, 0.1667, 0.1668], ["Ga", 0.8333, 0.5, 0.1668], ["Ga", 0.0, 0.8333, 0.1668], ["Ga", 1.0, 0.3333, 0.1668], ["N", 0.0, 0.5, 0.1805], ["N", 0.1667, 0.8333, 0.1805], ["N", 0.0, 0.0, 0.1805], ["N", 0.1667, 0.3333, 0.1805], ["N", 0.3333, 0.6667, 0.1805], ["N", 0.3333, 0.1667, 0.1805], ["N", 0.5, 0.5, 0.1805], ["N", 0.6667, 0.8333, 0.1805], ["N", 0.5, 0.0, 0.1805], ["N", 0.6667, 0.3333, 0.1805], ["N", 0.8333, 0.6667, 0.1805], ["N", 0.8333, 0.1667, 0.1805], ["Ga", 0.0, 0.5, 0.2224], ["Ga", 0.1667, 0.8333, 0.2224], ["Ga", 0.0, 0.0, 0.2224], ["Ga", 0.1667, 0.3333, 0.2224], ["Ga", 0.3333, 0.6667, 0.2224], ["Ga", 0.3333, 0.1667, 0.2224], ["Ga", 0.5, 0.5, 0.2224], ["Ga", 0.6667, 0.8333, 0.2224], ["Ga", 0.5, 0.0, 0.2224], ["Ga", 0.6667, 0.3333, 0.2224], ["Ga", 0.8333, 0.6667, 0.2224], ["Ga", 0.8333, 0.1667, 0.2224], ["N", 0.1667, 0.6667, 0.2361], ["N", 0.3333, 1.0, 0.2361], ["N", 0.1667, 0.1667, 0.2361], ["N", 0.3333, 0.5, 0.2361], ["N", 0.5, 0.8333, 0.2361], ["N", 0.5, 0.3333, 0.2361], ["N", 0.6667, 0.6667, 0.2361], ["N", 0.8333, 1.0, 0.2361], ["N", 0.6667, 0.1667, 0.2361], ["N", 0.8333, 0.5, 0.2361], ["N", 0.0, 0.8333, 0.2361], ["N", 1.0, 0.3333, 0.2361], ["H", 0.3333, 1.0, 0.258], ["H", 0.1667, 0.1667, 0.258], ["H", 0.3333, 0.5, 0.258], ["H", 0.5, 0.8333, 0.258], ["H", 0.6667, 0.6667, 0.258], ["H", 0.6667, 0.1667, 0.258], ["H", 0.8333, 0.5, 0.258], ["H", 0.0, 0.8333, 0.258], ["H", 1.0, 0.3333, 0.258], ["O", 0.3743, 0.7832, 0.7492], ["Ta", 0.8451, 0.633, 0.8094], ["O", 0.7495, 0.8567, 0.692], ["Pr", 0.6317, 0.1321, 0.6711], ["O", 0.0879, 0.468, 0.759], ["Pr", 0.3437, 0.5826, 0.7281], ["O", 0.6436, 0.27, 0.7589], ["O", 0.0057, 0.8512, 0.7993], ["O", 0.7173, 0.7104, 0.8206], ["O", 0.9682, 0.5902, 0.7887], ["O", 0.6498, 0.5542, 0.6894], ["O", 0.2364, 0.9212, 0.7651], ["Ta", 0.6223, 0.7106, 0.7842], ["O", 0.7648, 0.651, 0.7708], ["O", 0.3177, 0.125, 0.6418], ["O", 0.6162, 0.7473, 0.9064], ["Ta", 0.8371, 0.1979, 0.8709], ["Ta", 0.21, 0.9269, 0.6729], ["O", 0.8514, 0.1776, 0.9575], ["O", 0.4737, 0.5218, 0.7741], ["O", 0.6798, 0.0429, 0.721], ["O", 0.5104, 0.5293, 0.6402], ["O", 0.8201, 0.6726, 0.958], ["O", 0.4605, 0.6645, 0.6848], ["O", 0.3289, 0.4417, 0.8523], ["Ta", 0.0351, 0.4413, 0.7977], ["O", 0.4497, 0.2936, 0.8526], ["O", 0.2178, 0.1649, 0.8909], ["Pr", 0.9465, 0.0998, 0.8015], ["O", 0.8428, 0.2856, 0.7927], ["O", 0.4612, 0.1429, 0.9093], ["O", 0.15, 0.8253, 0.6384], ["O", 0.0082, 0.4804, 0.6417], ["O", 0.6591, 0.031, 0.8903], ["Pr", 0.8641, 0.5494, 0.6741], ["O", 0.1751, 0.8444, 0.959], ["O", 0.7848, 0.3199, 0.893], ["O", 0.5031, 0.9891, 0.9581], ["Ta", 0.6175, 0.6867, 0.6684], ["O", 0.6775, 0.835, 0.6389], ["Pr", 0.3412, 0.8, 0.7965], ["Ta", 0.0244, 0.3421, 0.6681], ["O", 0.6131, 0.7433, 0.741], ["O", 0.9634, 0.3515, 0.8472], ["O", 0.1419, 0.098, 0.8274], ["O", 0.858, 0.3324, 0.6859], ["Ta", 0.3623, 0.3479, 0.8832], ["O", 0.5531, 0.4487, 0.899], ["Pr", 0.2069, 0.5537, 0.866], ["Ta", 0.6202, 0.215, 0.8], ["Pr", 0.0641, 0.9125, 0.8641], ["O", 0.3728, 0.9707, 0.6921], ["O", 0.2688, 0.9343, 0.8275], ["Ta", 0.1971, 0.0049, 0.7979], ["O", 0.6429, 0.8116, 0.9596], ["O", 0.9405, 0.8574, 0.9047], ["O", 0.4297, 0.183, 0.798], ["Pr", 0.4463, 0.7945, 0.928], ["O", 0.3619, 0.3653, 0.7175], ["O", 0.9199, 0.1337, 0.7492], ["O", 0.0246, 0.0253, 0.9596], ["O", 0.4945, 0.9794, 0.6385], ["Pr", 0.626, 0.8208, 0.8595], ["O", 0.8966, 0.6507, 0.8486], ["O", 0.8235, 0.0435, 0.846], ["O", 0.1234, 0.3345, 0.8028], ["O", 0.5512, 0.2498, 0.7034], ["Pr", 0.6058, 0.4467, 0.7374], ["O", 0.6521, 0.1966, 0.8409], ["Pr", 0.0131, 0.6918, 0.9282], ["O", 0.954, 0.1996, 0.8997], ["O", 0.8487, 0.5269, 0.7245], ["Pr", 0.4341, 0.0201, 0.8698], ["Pr", 0.5935, 0.5718, 0.9405], ["O", 0.1471, 0.3136, 0.6412], ["Pr", 0.8395, 0.9668, 0.9288], ["O", 0.6569, 0.3375, 0.644], ["Pr", 0.6902, 0.4152, 0.8637], ["Pr", 0.2434, 0.0602, 0.9331], ["Pr", 0.13, 0.1696, 0.7266], ["Pr", 0.3428, 0.3389, 0.8098], ["O", 0.7006, 0.4393, 0.812], ["O", 0.075, 0.7743, 0.6946], ["O", 0.1746, 0.598, 0.8188], ["Ta", 0.7725, 0.937, 0.7343], ["O", 0.7518, 0.9125, 0.7767], ["O", 0.2083, 0.8843, 0.894], ["O", 0.8322, 0.7079, 0.6427], ["O", 0.1036, 0.5613, 0.9069], ["O", 0.9933, 0.5067, 0.9604], ["O", 0.8495, 0.1585, 0.6413], ["Pr", 0.4667, 0.0273, 0.7389], ["Pr", 0.8576, 0.3103, 0.7367], ["O", 0.6443, 0.372, 0.9617], ["O", 0.9777, 0.1719, 0.69], ["Pr", 0.9947, 0.7452, 0.745], ["O", 0.1852, 0.1451, 0.7739], ["O", 0.5524, 0.0303, 0.7898], ["Pr", 0.9159, 0.9918, 0.6596], ["O", 0.1459, 0.4538, 0.696], ["O", 0.4066, 0.7848, 0.8724], ["O", 0.5096, 0.7448, 0.8101], ["O", 0.3003, 0.4504, 0.9077], ["Pr", 0.6621, 0.2084, 0.9351], ["O", 0.3254, 0.612, 0.9602], ["Pr", 0.436, 0.3225, 0.6719], ["O", 0.1441, 0.0478, 0.6849], ["O", 0.333, 0.2529, 0.9644], ["O", 0.9368, 0.9184, 0.7322], ["Pr", 0.0919, 0.3943, 0.9356]]}, "definitions": "The barrier for holes is the channel's valence edge less the insulator's, and that for electrons is the insulator's conduction edge less the channel's. By our own rule, the glass's valence edge passes over one filled level for every 20 anions, which in oxides usually puts it 0.2 to 0.7 eV under the highest, and with nitrogen can put it further. Its conduction edge passes over up to as many empty levels that are spread over fewer than ten atoms.", "run_times": ["r²SCAN and HSE06 on the channel's crystal in our DFT code (4 atoms): 11 s on 16 vCPUs (Intel Xeon).", "melt, quench and vibrations of the glass with PET-MAD, 6 runs (95 atoms): 2,023 to 2,176 s each on 4 vCPUs (AMD EPYC).", "r²SCAN relaxation of the glass in our DFT code, 6 runs (95 atoms): 211 to 457 s each on 16 vCPUs (Intel Xeon).", "levels of the glass in our DFT code, once with HSE06 and twice with dielectric-dependent PBE0, 6 runs (95 atoms): 240 to 368 s each on 16 vCPUs (AMD EPYC, Intel Xeon).", "melt and quench of the insulator on the channel with PET-MAD, 10 runs (278 atoms): 973 to 2,701 s each on 16 vCPUs (AMD EPYC).", "r²SCAN relaxation of the stack in our DFT code, 10 runs (368 atoms): 512 to 1,136 s each on 16 vCPUs (Intel Xeon)."]}